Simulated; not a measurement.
{"formula": "CaPd2As", "space_group": "Pnma", "property": "electric field gradients and quadrupole couplings", "method": {"name": "r²SCAN", "program": "dft", "known_error": "In our tests on 74 crystals, 83 quadrupole couplings of various elements lay typically 10% from the measured ones, and within 25% four times in five, though small ones can be far off."}, "notes": ["The gradients are for atoms at rest. Vzz is the tensor's principal value of largest size. A coupling is the size of eQVzz/h, for the isotope's tabulated quadrupole moment Q (Stone, IAEA, INDC(NDS)-0833, 2021)."], "caution": "Some of these results are doubtful; see the notes after them.", "values": {"sites": {"Ca": {"Vzz_1e21_V_per_m2": 1.18, "asymmetry": 0.61, "isotope": "43Ca", "quadrupole_coupling_size_MHz": 1.17, "highest_NQR_line_MHz": 0.24}, "Pd": {"Vzz_1e21_V_per_m2": null}, "As": {"Vzz_1e21_V_per_m2": 7.34, "asymmetry": 0.99, "isotope": "75As", "quadrupole_coupling_size_MHz": 55.2, "highest_NQR_line_MHz": 31.8}}}, "structure": {"cell": {"a": 7.512, "b": 7.07, "c": 5.58}, "sites": [["Ca", "4c", 0.0245, 0.25, 0.1353], ["Pd", "8d", 0.1735, 0.0513, 0.591], ["As", "4c", 0.3721, 0.25, 0.8595]], "relaxed_in": "r²SCAN", "starting_structure": "a calculated one from the Alexandria database"}, "ground_state": {"method": "r²SCAN", "program": "dft", "energy_above_hull_meV_per_atom": 0, "magnetic_order": "none"}, "notes_on_the_results": {"notes": ["In 10²¹ V/m², Vzz comes out as +5.17 (asymmetry 0.79) at Pd. That isn't given as a value, since it's what is left of large parts that cancel, on which our codes have disagreed.", "By Löwdin's projections, As's p orbital along the axis of Vzz holds 1.21 electrons, and the two across it 1.31 each on average. These counts move charge from anions to cations, so they compare only between sites with like neighbours, and to about 0.03 electron. In our tests an imbalance of under 0.2 electron followed the gradient poorly.", "At Ca, a coarser mesh of k-points may change the gradient by up to a quarter, or by 0.04 × 10²¹ V/m² where it is small.", "Where the asymmetry is near 1, Vzz's sign and axis say little."]}, "run_times": {"this_property": ["r²SCAN single point with electric field gradients, 2 runs (16 atoms): 31 s (630 k-points) and 32 s (300 k-points) on 16 vCPUs (Intel Xeon).", "r²SCAN single point (16 atoms, 300 k-points): 47 s on 16 vCPUs (Intel Xeon).", "Together these used 29 vCPU-minutes."]}}